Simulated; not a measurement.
{"formula": "MgHf2Ru5B2", "space_group": "P4/mbm", "property": "Mössbauer parameters", "of": {"nucleus": "99Ru"}, "method": {"name": "r²SCAN", "program": "dft", "known_error": "In our tests its isomer shifts missed 11 measured ones by 0.06 mm/s on average, of a range of 1.9."}, "notes": ["The parameters are for atoms at rest. Velocities are for the γ ray of 89.4 keV. The coupling is eQVzz, for the excited level's tabulated quadrupole moment Q of +231 mb (Stone, IAEA, INDC(NDS)-0833, 2021). A site's number counts its element's sites in the structure's order.", "The isomer shift is against Ru metal, from the density at the nucleus by a straight line that is fitted to the measured shifts of 11 sites. Four of those are complex ions, which we calculated in salts of our own choice. We haven't compared this nucleus's calculated couplings with measured ones.", "Spin–orbit coupling is left out, which can move the gradients at and beside Hf. In our tests it moved some heavy elements' by next to nothing, and Bi's in Bi₂Se₃ by over half.", "Where the asymmetry is near 1, the signs and Vzz's axis say little."], "structure": {"cell": {"a": 9.336, "c": 3.089}, "sites": [["Mg", "2a", 0, 0, 0], ["Hf", "4g", 0.1757, 0.6757, 0], ["Ru", "2c", 0, 0.5, 0.5], ["Ru", "8j", 0.0715, 0.2189, 0.5], ["B", "4g", 0.3747, 0.8747, 0]], "relaxed_in": "r²SCAN", "starting_structure": "a calculated one from the Alexandria database"}, "values": {"sites": {"Ru1": {"isomer_shift_mm_per_s": -0.11, "quadrupole_coupling_mm_per_s": -0.59, "Vzz_1e21_V_per_m2": -7.66, "asymmetry": 0.01, "Vzz_axis": "at right angles to c"}, "Ru2": {"isomer_shift_mm_per_s": -0.23, "quadrupole_coupling_mm_per_s": -0.12, "Vzz_1e21_V_per_m2": -1.54, "asymmetry": 0.94, "Vzz_axis": "at right angles to c"}}, "mean_isomer_shift_mm_per_s": -0.21}, "ground_state": {"method": "r²SCAN", "program": "dft", "energy_above_hull_meV_per_atom": 29, "magnetic_order": "none"}, "notes_on_the_results": {"notes": ["At Ru2, a coarser mesh of k-points changes the quadrupole coupling by 0.01 mm/s.", "By Löwdin's projections, Ru1's d orbitals hold 7.28 electrons, and dxy + dx²−y² − (dxz + dyz)/2 − dz² is +0.17, with z along the axis of Vzz; Ru2's d orbitals hold 7.44 electrons, and dxy + dx²−y² − (dxz + dyz)/2 − dz² is +0.04, with z along the axis of Vzz. These counts move charge from anions to cations, so they compare only between sites with like neighbours, and to about 0.03 electron. A positive imbalance makes Vzz more positive, but uneven p orbitals, which aren't counted, often outweigh it."]}, "run_times": {"this_property": ["r²SCAN single point with electric field gradients, 2 runs (20 atoms): 25 s (324 k-points) and 30 s (700 k-points) on 16 vCPUs (Intel Xeon).", "r²SCAN single point (20 atoms, 324 k-points): 36 s on 16 vCPUs (Intel Xeon).", "Together these used 24 vCPU-minutes."]}}